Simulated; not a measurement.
{"formula": "Na2FeIrO6", "space_group": "Cm", "property": "relaxed structure and formation energy", "method": {"name": "r²SCAN+U (U = 2.5 eV on Fe)", "program": "Our DFT code, and our DFT code for spin–orbit coupling, in r²SCAN's locally collinear form", "known_error": "On oxides and halides with a U in our tests, it missed measured formation enthalpies by 0.03 eV per atom and volumes by 1% on average. Its competing phases and elements may have used any of our builds. Put on one zero, their energies agreed within 0.13 meV per atom in nine of ten, but about one magnetic run in fifty ended in another state."}, "notes": ["A learned potential took the relaxation's first steps, and DFT finished it. No distortion of lower symmetry was looked for, except any that an order of spins or orbitals brings, so the crystal may be unstable against one.", "The values with spin–orbit coupling rest on a further run, with no atom moved and the spins started along c. All the others leave it out. In our tests on six compounds, our DFT code and VASP differed by 0.01 eV per atom on average in the coupling's effect on the formation energy.", "The hull is built from a list of measured and predicted phases of these elements, in the same method. Most of those were relaxed by a learned potential and then loosely by DFT, which in a few left the potential's cell as it was.", "The energies of the metals with a U, and of O₂, F₂ and Cl₂, each have a shift that is fitted to measured formation enthalpies.", "The states at the Fermi level are averaged over about 0.1 eV.", "A label such as Na1 counts that element's sites, in the structure's order.", "The formation energy is relative to bcc Na, Fe's fitted energy, fcc Ir and O₂'s fitted energy.", "The magnetic orders were compared without spin–orbit coupling, which is strong on Ir, and can change which is lowest.", "r²SCAN+U can choose the wrong magnetic order, or give one to a crystal that really has none."], "caution": "Some of these results are doubtful; see the notes after them.", "values": {"formation_energy_eV_per_atom": -1.335, "energy_above_hull_meV_per_atom": 43, "band_gap_eV": 0.0, "states_at_fermi_level_per_eV_per_atom": 0.39, "unenhanced_sommerfeld_coefficient_mJ_per_K2_per_mol_of_atoms": 0.92, "density_g_per_cm3": 5.92, "volume_Å3_per_atom": 10.95, "magnetic_order": "antiferromagnetic", "kind_of_order_is_decided_in_this_method": false, "net_moment_μB_per_formula_unit": 0.0, "formation_energy_with_spin_orbit_eV_per_atom": -1.345, "band_gap_with_spin_orbit_eV": 0.0, "states_at_fermi_level_with_spin_orbit_per_eV_per_atom": 0.34, "dimensions_of_bonding": 3, "is_polar": true, "nearest_neighbours_Å": {"Ir–O": 1.88, "Fe–O": 1.95, "Na–O": 2.29}, "neighbours": {"Na1 and Na2": "11 O (5 at 2.29 to 2.44 and 6 at 2.76 to 2.98 Å) [1 more O at 3.09 to 3.10 Å]", "Fe": "6 O at 1.95 to 2.02 Å [FeO₆ octahedron, angles 86 to 92°]", "Ir": "6 O (1 at 1.88, 4 at 1.89 and 1 at 1.90 Å) [IrO₆ octahedron]", "O1 and O2": "1 Ir at 1.88 to 1.90 Å, 1 Fe at 1.95 to 2.02 Å (Ir–O–Fe 152°) and 3 Na (1 at 2.29 and 2 at 2.76 Å)", "O3 and O4": "1 Ir at 1.89 Å, 1 Fe at 1.96 to 2.01 Å (Ir–O–Fe 158 to 161°) and 4 Na (2 at 2.40 to 2.44 and 2 at 2.92 to 2.98 Å)"}, "shortest_distances_of_other_pairs_Å": {"Na–Fe": 3.21, "Na–Ir": 3.22, "Na–Na": 3.72, "Fe–Ir": 3.74}, "lowest_mixture_of_other_formulas": [{"formula": "Na2IrO4", "space_group": "P-62m", "share_of_atoms": 0.7, "formation_energy_eV_per_atom": -1.36, "structure_is_from": "OQMD"}, {"formula": "Fe2O3", "space_group": "R-3c", "share_of_atoms": 0.25, "formation_energy_eV_per_atom": -1.703, "structure_is_from": "the Materials Project"}, {"formula": "O2", "share_of_atoms": 0.05}], "energy_above_that_mixture_meV_per_atom": 43}, "structure": {"cell": {"a": 9.234, "b": 5.408, "c": 5.382, "beta": 125.43}, "sites": [["Na", "2a", 0, 0, 0], ["Na", "2a", 0.4991, 0, 0.4739], ["Fe", "2a", 0.247, 0, 0.7411], ["Ir", "2a", 0.7497, 0, 0.2354], ["O", "2a", 0.5074, 0, 0.9084], ["O", "2a", 0.9939, 0, 0.5694], ["O", "4b", 0.2066, 0.2537, 0.4334], ["O", "4b", 0.2976, 0.2559, 0.0404]], "relaxed_in": "r²SCAN+U (U = 2.5 eV on Fe)", "before_relaxation": {"source": "a calculated one from the Alexandria database", "space_group": "R-3", "cell": {"a": 5.447, "c": 13.312}, "sites": [["Na", "6c", 0, 0, 0.251], ["Fe", "3a", 0, 0, 0], ["Ir", "3b", 0, 0, 0.5], ["O", "18f", 0.0098, 0.4356, 0.2488]]}}, "notes_on_the_results": {"notes": ["The crystal's relaxation began in space group R-3 with 10 atoms in the primitive cell, and didn't keep that symmetry.", "Through its 11 O, each Na shares faces with 4 Na, 3 Fe and 3 Ir, edges with 2 Na, 1 Fe and 1 Ir, and corners with 10 Na. Through its 6 O, Fe shares faces with 6 Na, edges with 2 Na, and corners with 6 Ir. Through its 6 O, Ir shares faces with 6 Na, edges with 2 Na, and corners with 6 Fe.", "Another structure of this formula, one from Alexandria in space group R-3, is level with the crystal, and has nearly the same volume.", "The magnetic order is undecided, since the lowest states are too close to rank with confidence.", "Against the structure on which the magnetic orders were first compared, the lowest one's relaxation shifts atoms by up to 0.30 Å.", "Occupations of the d shells' natural orbitals, out of 1 for each spin, with U = 2.5 eV on Fe: Fe, majority 0.99 × 3, 0.98, 0.97 and minority 0.24, 0.22, 0.14, 0.13, 0.12.", "The electrons with a U may settle in several states, and this is the lowest that a search found in this cell.", "The crystal comes out as a metal with its U, which suits insulators: a U favours moments, and an order of charges or orbitals that would open a gap can be missed.", "That build's U acts on slightly different orbitals, and its runs started from the ground state's moments, but not from its filling of the orbitals. The spins' common axis was held where it started, and another may be lower in energy. Of the runs with and without the coupling, our DFT code warned, as it usually does for a metal with a U, that a state with another order of spins, orbitals or charges may be lower and have a gap.", "With spin–orbit coupling, Ir's spin density can point many ways within each atom, and r²SCAN has no unique form for that. The run with it takes the locally collinear form, which follows the spin's direction at each point. The gap and Ir's spin can depend strongly on that choice, and on the code. The projected form, which is our DFT code's default and takes only the spin along one axis, tends to give narrower gaps, and the multicollinear form wider ones. None is known to be the most accurate. We haven't tested this form's energies or densities of states against another code."]}, "run_times": {"relaxation_and_ground_state": ["The learned potential PET-OMat, first guess at the structure, which DFT may not use (10 atoms): 8 s on 4 vCPUs (AMD EPYC).", "Our DFT code, r²SCAN+U single point (10 atoms, 98 k-points, spin-polarised): 53 s on 4 vCPUs (AMD EPYC).", "Our DFT code, r²SCAN+U search for the lowest filling of the orbitals, 3 runs (spin-polarised, light settings): from 9 s to 10 s (both of those: 10 atoms, 3×3×3 k-mesh) on 4 vCPUs, summing to 28 s.", "Our DFT code, r²SCAN+U single point, 9 runs: from 5 s (10 atoms, 98 k-points, spin-polarised) to 14 s (10 atoms, 108 k-points, spin-polarised) on 4 vCPUs, summing to 78 s.", "Our DFT code, r²SCAN+U single point, 13 runs (spin-polarised): from 8 s (10 atoms, 6×6×6 k-mesh, light settings) to 3.9 min (40 atoms, 250 k-points) on 16 vCPUs, summing to 6.8 min.", "Our DFT code, r²SCAN+U relaxation, 8 runs (spin-polarised): from 13 s (10 atoms, 7×7×7 k-mesh, 5 steps) to 5.1 min (40 atoms, 96 k-points, 10 steps) on 16 vCPUs (Intel Xeon), summing to 18 min.", "Our DFT code, r²SCAN+U single point with band energies (20 atoms, 500 k-points, bands at 436 k-points, spin-polarised): 2.5 min on 16 vCPUs (Intel Xeon).", "Our DFT code, r²SCAN+U single point (20 atoms, 96 k-points, with the density of states on a finer mesh, spin-polarised): 29 min on 4 vCPUs (Intel Xeon).", "Our DFT code, r²SCAN+U+SOC single point (20 atoms, 96 k-points, with the density of states on a finer mesh): 9.0 min on 16 vCPUs (Intel Xeon).", "Together these used 12 vCPU-hours."]}}